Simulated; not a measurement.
{"formula": "Ba2SnSb2", "space_group": "Cmc2_1", "property": "Mössbauer parameters", "of": {"nucleus": "121Sb"}, "method": {"name": "r²SCAN+rVV10", "program": "dft", "known_error": "In our tests its isomer shifts missed 16 measured ones by 0.5 mm/s on average, and its quadrupole couplings missed 83 measured ones of various elements, three of them Sb's, by 10% in the median."}, "notes": ["The parameters are for atoms at rest. Velocities are for the γ ray of 37.13 keV. The coupling is eQVzz, for the ground level's tabulated quadrupole moment Q of −543 mb (Stone, IAEA, INDC(NDS)-0833, 2021). A site's number counts its element's sites in the structure's order.", "The isomer shift is against InSb, from the density at the nucleus by a straight line that is fitted to the measured shifts of 16 sites. In our tests that line put InSb itself at +0.47 mm/s, and not at zero. How well it ranks similar crystals hasn't been tested.", "Spin–orbit coupling is left out, which can move the gradients at and beside Sn and Sb. In our tests it moved some heavy elements' by next to nothing, and Bi's in Bi₂Se₃ by over half."], "caution": "The crystal's structure or ground state is in some doubt; see the notes after the results.", "values": {"sites": {"Sb1": {"isomer_shift_mm_per_s": 0.11, "quadrupole_coupling_mm_per_s": 12.06, "Vzz_1e21_V_per_m2": -27.5, "asymmetry": 0.54, "Vzz_axis": "at 87° to its shortest bond (to Sn)"}, "Sb2": {"isomer_shift_mm_per_s": 0.63, "quadrupole_coupling_mm_per_s": -11.61, "Vzz_1e21_V_per_m2": 26.5, "asymmetry": 0.17, "Vzz_axis": "towards a neighbouring Sn"}}, "mean_isomer_shift_mm_per_s": 0.37}, "structure": {"cell": {"a": 4.597, "b": 22.332, "c": 7.39}, "sites": [["Ba", "4a", 0, 0.033, 0], ["Ba", "4a", 0, 0.1961, 0.3163], ["Sn", "4a", 0, 0.3924, 0.2031], ["Sb", "4a", 0, 0.1843, 0.7979], ["Sb", "4a", 0, 0.4197, 0.8265]], "relaxed_in": "r²SCAN+rVV10", "starting_structure": "a calculated one from the Alexandria database"}, "ground_state": {"method": "r²SCAN+rVV10", "program": "dft", "energy_above_hull_meV_per_atom": 3, "magnetic_order": "none"}, "notes_on_the_results": {"notes": ["By Löwdin's projections, Sb1's valence shell holds 1.58 s and 3.69 p electrons, of which the p orbital along the axis of Vzz holds 1.45 electrons, and the two across it 1.12 each on average; Sb2's valence shell holds 1.53 s and 3.81 p electrons, of which the p orbital along the axis of Vzz holds 1.07 electrons, and the two across it 1.37 each on average. These counts move charge from anions to cations, so they compare only between sites with like neighbours, and to about 0.03 electron. In our tests such counts followed large changes of a gradient, but not always those of about 10%. In a few test crystals an s electron was worth about −19 mm/s of shift, and a p electron +1.", "The remaining notes are on the crystal's structure and ground state.", "In r²SCAN+rVV10, a gap as narrow as this crystal's is often half the real one, or less."]}, "run_times": {"this_property": ["r²SCAN+rVV10 single point with electric field gradients (10 atoms, 135 k-points): 36 s on 4 vCPUs (AMD EPYC).", "r²SCAN+rVV10 single point (10 atoms, 135 k-points): 48 s on 4 vCPUs (AMD EPYC).", "Together these used 5.6 vCPU-minutes."]}}